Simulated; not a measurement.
{"formula": "RbCeCdS3", "space_group": "Cmcm", "property": "band gap", "method": {"name": "HSE06, without phonons or spin–orbit coupling", "program": "dft", "known_error": "We have no test on such magnets, and in our tests on 44 magnetic insulators of 3d metals HSE06 missed the measured gap by 0.7 eV on average."}, "notes": ["Whether the gap is direct is judged in the zone of the magnetic cell, which is twice as large as the crystal's primitive cell and folds its bands.", "The remaining notes are on the crystal's structure and ground state.", "r²SCAN leaves the 4f electron of trivalent Ce at the Fermi level, which can make an insulator a metal. A partly filled 4f shell has several states in r²SCAN, and a calculation can end in one that is up to 0.1 eV per atom above the lowest.", "r²SCAN+rVV10 can choose the wrong magnetic order, or give one to a crystal that really has none."], "values": {"band_gap_eV": 3.38, "gap_type": "direct", "least_direct_gap_eV": 3.38}, "structure": {"cell": {"a": 4.253, "b": 14.464, "c": 11.062}, "sites": [["Rb", "4c", 0, 0.2578, 0.25], ["Ce", "4a", 0, 0, 0], ["Cd", "4c", 0, 0.539, 0.25], ["S", "4c", 0, 0.9367, 0.25], ["S", "8f", 0, 0.374, 0.5564]], "relaxed_in": "r²SCAN+rVV10", "starting_structure": "a calculated one from the Open Quantum Materials Database"}, "ground_state": {"method": "r²SCAN+rVV10", "program": "dft", "energy_above_hull_meV_per_atom": 29, "band_gap_eV": 1.07, "magnetic_order": "antiferromagnetic"}, "run_times": {"this_property": ["HSE06 single point with band energies (24 atoms, 12 k-points, bands at 6 k-points, spin-polarised): 13 min on 32 vCPUs (Intel Xeon)."]}}